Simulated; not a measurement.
{"formula": "KCuZrS3", "space_group": "Cmcm", "property": "relaxed structure and formation energy", "method": {"name": "r²SCAN", "program": "dft", "known_error": "On compounds other than oxides and halides in our tests, it missed measured formation enthalpies by 0.06 eV per atom and volumes by 1.6% on average. Its competing phases and elements may have used one too. Put on one zero, their energies agreed within 0.13 meV per atom in nine of ten, but about one magnetic run in fifty ended in another state."}, "notes": ["A learned potential took the relaxation's first steps, and DFT finished it. No distortion of lower symmetry was looked for, except any that an order of spins or orbitals brings, so the crystal may be unstable against one.", "The hull is built from a list of measured and predicted phases of these elements, in the same method. Most of those were relaxed by a learned potential and then loosely by DFT, which in a few left the potential's cell as it was.", "In our tests the cohesive energies of 22 transition metals missed by 0.4 eV per atom on average, and a compound carries its elements' errors in proportion.", "A label such as S1 counts that element's sites, in the structure's order.", "The formation energy is relative to bcc K, fcc Cu, ω-Zr (lower in r²SCAN than its usual form) and orthorhombic S₈.", "Our list of phases has no other structure of this formula, so none was compared.", "r²SCAN puts Cu's and Ag's filled d levels too high, so such a compound's gap is typically 0.6 to 1.1 eV too narrow, and can close."], "values": {"formation_energy_eV_per_atom": -1.493, "energy_above_hull_meV_per_atom": 0, "cohesive_energy_eV_per_atom": 4.71, "band_gap_eV": 0.85, "gap_is_direct": true, "least_direct_gap_eV": 0.85, "density_g_per_cm3": 3.71, "volume_Å3_per_atom": 21.64, "magnetic_order": "none", "dimensions_of_bonding": 3, "is_polar": false, "nearest_neighbours_Å": {"Cu–S": 2.28, "Zr–S": 2.59, "K–S": 3.17}, "neighbours": {"K": "8 S (2 at 3.17, 4 at 3.29 and 2 at 3.46 Å)", "Cu": "4 S (2 at 2.28 and 2 at 2.33 Å) and 4 Zr at 3.13 Å [CuS₄ tetrahedron, angles 108 to 115°]", "Zr": "6 S (4 at 2.59 and 2 at 2.61 Å) and 4 Cu at 3.13 Å [ZrS₆ octahedron]", "S1": "2 Cu at 2.33 Å (108° apart), 2 Zr at 2.61 Å and 2 K at 3.17 Å", "S2": "1 Cu at 2.28 Å, 2 Zr at 2.59 Å and 3 K (2 at 3.29 and 1 at 3.46 Å)"}, "shortest_distances_of_other_pairs_Å": {"K–Cu": 3.65, "K–K": 3.75, "Cu–Cu": 3.75, "Zr–Zr": 3.75}, "lowest_mixture_of_other_formulas": [{"formula": "K2Cu2ZrS4", "space_group": "C2/m", "share_of_atoms": 0.75, "formation_energy_eV_per_atom": -1.295, "structure_is_from": "our own calculations"}, {"formula": "ZrS2", "space_group": "P-3m1", "share_of_atoms": 0.25, "formation_energy_eV_per_atom": -1.793, "structure_is_from": "the Materials Project"}], "energy_above_that_mixture_meV_per_atom": -73}, "measured": ["The measured optical gap is 1.4 eV, at an unstated temperature, by diffuse reflectance, on a powder, taken here to be of the form with space group Cmcm (Tassanov et al., Chemistry of Materials, 2026).", "Measured: band gap 1.4 eV (powder, diffuse reflectance)."], "structure": {"cell": {"a": 3.753, "b": 14.108, "c": 9.807}, "sites": [["K", "4c", 0, 0.2557, 0.25], ["Cu", "4c", 0, 0.5342, 0.25], ["Zr", "4a", 0, 0, 0], ["S", "4c", 0, 0.9368, 0.25], ["S", "8f", 0, 0.379, 0.5544]], "relaxed_in": "r²SCAN", "before_relaxation": {"source": "a calculated one from the Materials Project", "space_group": "Cmcm", "cell": {"a": 3.753, "b": 14.109, "c": 9.807}, "sites": [["K", "4c", 0, 0.255, 0.25], ["Cu", "4c", 0, 0.5335, 0.25], ["Zr", "4a", 0, 0, 0], ["S", "4c", 0, 0.9364, 0.25], ["S", "8f", 0, 0.3791, 0.5549]]}}, "notes_on_the_results": {"notes": ["Through its 4 S, Cu shares edges with 4 Zr, and corners with 2 Cu (Cu–S–Cu 108°). Through its 6 S, Zr shares edges with 4 Cu and 2 Zr, and corners with 2 Zr (Zr–S–Zr 140°). That count leaves out K.", "The relaxed crystal is itself among the listed phases, one from the Materials Project, and the Materials Project or the COD lists a sample in its space group.", "No moments survive from a start with parallel spins.", "The band gap is direct, at Γ. The conduction bands are as low at the zone-boundary point k = (0, 1, 0), to within 0.01 eV. Here k is in the reciprocal axes of the conventional cell."]}, "run_times": {"relaxation_and_ground_state": ["r²SCAN single point, 3 runs (12 atoms): from 11 s (144 k-points) to 18 s (192 k-points) on 4 vCPUs (AMD EPYC), summing to 42 s.", "r²SCAN relaxation (12 atoms, 80 k-points, 5 steps): 7 s on 16 vCPUs (AMD EPYC).", "r²SCAN single point with band energies (12 atoms, 120 k-points, bands at 118 k-points): 12 s on 16 vCPUs (AMD EPYC).", "r²SCAN single point with band energies (12 atoms, 120 k-points, bands at 16 k-points): 11 s on 4 vCPUs (AMD EPYC).", "Together these used 8.6 vCPU-minutes."]}}